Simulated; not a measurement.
{"film": "amorphous Ga–Zn oxide (Ga:Zn = 1:1)", "defect": "one added H", "series": "Added H atoms in amorphous Ga–Zn oxide (Ga:Zn = 1:1), from site to site", "method": "Plane-wave PAW DFT in our DFT code, at the one k-point (¼, ¼, ¼) and at the film's own fixed lattice. r²SCAN found the structures, with the middle of a smooth cutoff at 330 eV in the searches and then at 540 eV. HSE06, DD-PBE0 and HISS are single points at those structures, at 510 eV. DD-PBE0 has 1/ε∞ = 0.306 of exact exchange, by the film's calculated ε∞, and HISS is a double range-separated hybrid. An even number of electrons was relaxed without spin, and then tested for a lower magnetic state in r²SCAN, but in the hybrids only at saddles with a narrow gap. \"HSE06, relaxed\" is no single point, but has each structure converged again in HSE06. At each charge DFT relaxed starting structures about the site, and for a full shell that stayed there a learned potential proposed more. The lowest form at the site was taken, which needn't be the lowest in the cell. Where hops were searched, it then settled, step by step, into any lower minimum that it reaches with its electrons kept, either over less than 0.2 eV or, if that minimum is no hop away, by a way no higher than its lowest hop. Values are for the settled form unless they say otherwise. H was searched throughout one sphere, of radius 3.5 Å about an O, so its forms lie at different places. At +1 it's a hydroxyl. At −1 it was searched as H⁻ on metal, and separately as a hydroxyl beside two electrons that metals trap within 4.2 Å of the H, and a level takes the lower of those in each method unless it says otherwise. That second search mostly began by drawing two metals together as the O between them made way. It had no learned potential, hops or settling, so how fast its form arises is unknown, and charge 0 wasn't started from it. A formation energy has the Fermi level at the conduction edge, counts O from ½O₂ and H from ½H₂ at rest, and has Kumagai and Oba's correction for a charge's images. A level (q/q′) is the Fermi level at which those charges tie. Levels are counted from the same method's conduction edge in the perfect cell, with its atoms at rest, so a negative one is in the gap and a positive one in the band. That edge is at Γ, from a 2×2×2 mesh. Electrons that spread over more than a quarter of the atoms are the band's, and give no value. Atoms' shares and charges, lengths and harmonic wavenumbers are r²SCAN's. A free energy adds the ideal gas and three modes for each atom that comes or goes, and no other change in the film's vibrations or edges. To see whether the glass itself had relaxed, each full shell's form was undone, with any missing O put back in the best of up to 25 holes. A form one hop away wasn't, and may include such a gain. It's the end of one of the lowest few hops, and others may end lower. In, Ga and Zn count as bonded to O within 2.65, 2.35 and 2.5 Å, and to H within 2.45, 2.2 and 2.25. A bond to O is broken or made if it passes that by 0.15 Å on both sides. Coordinates are in Å from the O, the vacant site, the H or the middle of two H.", "film's_making": "The film is modelled by 8 cubic, periodic and stoichiometric cells of 162 atoms, with no surface and no hydrogen of their own. A learned potential cooled each from a melt, at 10 K/ps from 1,900 to 700 K, at no pressure. r²SCAN relaxed the cells to zero pressure, though a cube keeps a shear stress of about 1 GPa, and aged them: it put a vacancy (neutral, and +2) or a proton at each O, or a hydride beside each metal atom, relaxed, undid that and relaxed again, and kept any form that was over 0.04 eV lower with no O–O or metal–metal bond. A wider search can still find lower ones. A sputtered or ALD film isn't made so, and its structure may differ.", "known_errors": "At 34 sites r²SCAN's search was repeated with twice the effort and another seed. Of their 60 forms, 49 kept their energy within 0.05 eV. Seven came out lower, by up to 0.4 eV (about 30% of r²SCAN's gap), and four higher, by up to 0.75. Forms in five compositions were relaxed again in cells eight times as large, in r²SCAN at the lower cutoff and with no new search. Some bare vacancies then gave their electrons to the band, and fell by 0.4 to 1.5 eV (30% of r²SCAN's gap or more), so the small cell can hold forms that a film wouldn't. They were all three neutral ones whose filled level lay within 0.3 eV of the conduction edge, three of 13 from there to 0.7, and seven of nine at +1 within 0.6, but none of 13 deeper forms. With electrons kept at the defect, 39 levels moved by 0.05 eV (root mean square; 4% of that gap), and 81 formation energies by 0.06, but 20 others, in which more than five atoms move over 0.5 Å, by 0.18 (15%). At the same structures, 16 r²SCAN levels differed in VASP by 0.04 eV, and 40 formation energies by 0.07 (root mean squares; 3 and 5% of the gap). From each method's conduction edge, 29 levels lay on average 0.57 eV higher in r²SCAN than in the RPA with G₀W₀'s edge, and 0.40 higher in HSE06 (19 and 14% of G₀W₀'s gap). DD-PBE0's and HISS's differed from the RPA's by 2 and 5% of it (root mean squares), though their gaps are 17% wider. Those tests were made before the hydroxyl was searched at −1. With about twice the starts its energy stayed within 0.05 eV at 17 of 24 sites, fell at six, by up to 0.3 eV (about 25% of r²SCAN's gap), and rose at one, by 0.4. A site then also starts from the whole cell's other minima, which lowered about one in eight, by a median of 0.3 eV and up to 1.2. Others may be missed by as much. In cells eight times as large, 20 forms with two electrons trapped beside one H were relaxed again too. Five of the nine whose filled level lay over r²SCAN's conduction edge or within 0.3 eV of it gave them to the band, but none of 11 deeper ones. With their electrons kept, their levels moved by 0.05 eV (root mean square; 3% of r²SCAN's gap). With the hydroxyl, 13 r²SCAN levels differed in VASP by 0.02 eV (2% of the gap), and 11 lay on average 0.57 eV over the RPA's, HSE06's 0.36 over, DD-PBE0's 0.04 under and HISS's 0.06 over (19, 12, 1 and 2% of G₀W₀'s gap). The correction for images puts its whole charge at the H, which by a model of two point charges lowers its level by about 0.02 eV.", "lab_check": "We found no measured thermodynamic level or formation energy of this defect in an amorphous film, so those and their trends with composition are unchecked. r²SCAN and HSE06 make H a shallow donor in crystalline ZnO, In₂O₃ and β-Ga₂O₃, as H or muonium is observed to be, while DD-PBE0 and HISS put its (+1/−1) level 0.3 eV under β-Ga₂O₃'s conduction edge. In dense amorphous InGaZnO₄ each method makes the lowest H⁺ stabler than the lowest H⁻ up to the conduction edge, in all eight cells, and in HSE06 no neutral atom was stable at any of 58 sites, as measured carriers and muons imply. A hydroxyl beside two trapped electrons, which was searched after that check, is stabler than the cell's lowest H⁺ at the edge in one of them in DD-PBE0 and HISS, and in none in r²SCAN or HSE06. With no bar set, H⁻'s filled level there (at the 50 or so sites where it stood out from the valence band) was on average 27% shallower in HSE06 than a measured state that grows with H but may be OH's, and 3 to 6% deeper in HISS and DD-PBE0. Five of hydrogen's harmonic wavenumbers in crystalline ZnO and In₂O₃ were 5.3% from measured ones in r²SCAN (root mean square, with the stretches' anharmonicity taken out), which just misses our bar of 5%. HSE06's gap of amorphous InGaZnO₄ is 21% under measured ones, and DD-PBE0's and HISS's are 8 to 9% over.", "cell": {"atoms": "Ga36 Zn36 O90", "side_Å": 12.53, "film's_density_g/cm³": 5.17}, "site": "cell 2, site 102, an O that was chosen at random, apart from its cell's others", "cell's_gap_eV": {"r²SCAN": 1.89, "HSE06": 3.14, "DD-PBE0": 4.41, "HISS": 4.07, "HSE06, relaxed": 3.17}, "calculated_static_permittivity_in_the_correction": 10.8, "charges": [{"charge": "+1", "starting_structures": "59, of which 15 went to another place or bonding", "hydrogen_is": "a hydroxyl", "hydrogen": [{"nearest_O_Å": 1.001, "next_O_Å": 1.71, "between_those_O_Å": 2.68, "nearest_O's_metals": "Ga at 1.88 Å (4 O), Zn at 2.07 Å (5 O), Zn at 2.27 Å (5 O)", "Bader_charge_e": 0.61}], "from_the_chosen_site_Å": 2.82, "film's_change": {"furthest_move": "O by 0.49 Å", "bonds_broken": "1 Zn–O", "bonds_made": "2 Zn–O"}, "atoms_within_3.5_Å_xyz": "H 0.00 0.00 0.00; O -0.42 0.91 0.03; O 0.23 -1.68 0.15; Ga -2.11 0.45 -0.63; Zn -0.48 1.19 2.08; Zn 1.64 1.88 0.09; O 1.58 0.92 1.88; Zn 1.21 -1.19 2.01; Ga -1.55 -2.17 0.46; O -2.69 -0.71 0.66; O -1.96 -0.75 -1.99; O -0.45 -0.62 2.92; O 0.55 0.96 -2.86; O 2.96 0.56 -0.66; Ga 1.15 -2.66 -1.17; Ga -0.50 -0.49 -3.10; O 1.01 -1.59 -2.74; Zn 2.31 0.23 -2.44", "H's_wavenumbers_cm⁻¹": [3042, 1257, 983], "formation_energy_eV": {"r²SCAN": 0.04, "HSE06": 0.31, "DD-PBE0": 0.83, "HISS": 0.7, "HSE06, relaxed": 0.32}, "of_which_the_images'_correction_in_r²SCAN_eV": 0.13, "a_lower_form_one_hop_away": {"hop": "the proton moves to another O", "barrier_in_r²SCAN_eV": 0.42, "formation_energy_eV": {"r²SCAN": -0.14, "HSE06": 0.1, "DD-PBE0": 0.6, "HISS": 0.46, "HSE06, relaxed": 0.11}}, "to_add_for_a_free_energy_eV": {"for its H, against 0.05 bar of H₂": {"100 °C": 0.45, "250 °C": 0.57}}}, {"charge": "0", "searched_without": "any start from the hydroxyl beside trapped electrons, which with one electron may be a form too, and the lowest", "starting_structures": "2, of which 1 gave electrons to the conduction band", "hydrogen_is": "H on metal", "hydrogen": [{"nearest_O_Å": 2.222, "its_metals": "Zn at 1.76 Å (4 O)", "Bader_charge_e": -0.08}], "from_the_chosen_site_Å": 2.15, "film's_change": {"furthest_move": "O by 0.26 Å"}, "formation_energy_eV": {"r²SCAN": 2.16, "HSE06": 2.41, "DD-PBE0": 2.44, "HISS": 2.49, "HSE06, relaxed": 2.39}}, {"charge": "−1", "searched_as": "H⁻ on metal", "starting_structures": "45, of which 11 went to another place or bonding and 4 gave electrons to the conduction band", "hydrogen_is": "H on metal", "hydrogen": [{"nearest_O_Å": 2.485, "its_metals": "Zn at 1.58 Å (3 O)", "Bader_charge_e": -0.45}], "from_the_chosen_site_Å": 2.79, "film's_change": {"furthest_move": "O by 1.24 Å", "move_over_0.5_Å": "1 O", "bonds_broken": "1 Zn–O", "bonds_made": "2 Ga–O and 1 Zn–O"}, "atoms_within_3.5_Å_xyz": "H 0.00 0.00 0.00; Zn -0.61 1.18 0.85; Ga -1.71 -1.22 -0.80; Ga 1.42 -1.72 -0.99; O -0.36 -2.41 -0.50; O -1.73 0.29 -1.85; O 1.28 2.30 0.64; O 2.68 -0.21 -0.56; O -2.41 -1.13 0.92; O 0.56 -1.02 -2.57; O 2.00 -0.11 2.09; Ga 2.62 1.05 0.79; Ga -0.06 0.88 -2.86; O -0.54 1.14 2.80; O -2.02 2.44 0.22; O 1.51 1.94 -2.40", "H's_wavenumbers_cm⁻¹": [1709, 796, 601], "highest_filled_Kohn–Sham_level_with_over_8%_on_H,_where_near_or_over_the_valence_edge_eV": {"r²SCAN": -1.64, "HSE06": -2.66, "DD-PBE0": -3.87, "HISS": -3.5, "HSE06, relaxed": -2.67}, "formation_energy_eV": {"r²SCAN": 0.91, "HSE06": 0.71, "DD-PBE0": 0.17, "HISS": 0.36, "HSE06, relaxed": 0.69}, "of_which_the_images'_correction_in_r²SCAN_eV": 0.11, "to_add_for_a_free_energy_eV": {"for its H, against 0.05 bar of H₂": {"100 °C": 0.31, "250 °C": 0.43}}}, {"charge": "−1", "searched_as": "a hydroxyl beside two trapped electrons", "starting_structures": "86, of which 10 gave electrons to the conduction band, 26 went to another place or bonding and 1 trapped their charge elsewhere in the film", "hydrogen_is": "a hydroxyl", "hydrogen": [{"nearest_O_Å": 0.974, "next_O_Å": 1.91, "between_those_O_Å": 2.82, "nearest_O's_metals": "Ga at 1.97 Å (5 O), Zn at 2.04 Å (5 O)", "Bader_charge_e": 0.59}], "trapped_electrons": {"of_the_highest_filled_level": "Ga with 3 O has 24% (and gains 0.76 e), Zn with 3 O has 20% (and gains 0.41 e)", "closest_of_those_metals": "Ga–Zn at 2.41 Å, against 3.07 in the perfect film"}, "from_the_chosen_site_Å": 2.05, "film's_change": {"furthest_move": "O by 1.94 Å", "move_over_0.5_Å": "2 O and 2 Zn", "bonds_broken": "3 Zn–O", "bonds_made": "1 Ga–O and 4 Zn–O"}, "atoms_within_3.5_Å_xyz": "H 0.00 0.00 0.00; O -0.11 0.52 -0.81; O -0.35 -1.46 1.18; O 1.85 -1.38 -0.57; O 1.76 1.17 1.10; Ga 1.25 -0.23 -2.02; Zn -1.41 1.98 -0.24; Ga -2.17 -1.28 0.92; Ga 0.70 -2.66 0.23; O -2.76 0.22 -0.05; Ga 2.71 -0.39 0.76; Ga -2.18 -0.30 -1.91; O -1.00 2.22 1.71; Ga 0.59 1.72 2.46; O 2.50 1.15 -1.58; Ga 2.24 2.36 -0.23; Zn -0.42 -1.18 3.16", "H's_wavenumbers_cm⁻¹": [3542, 1171, 700], "trapped_electrons'_Kohn–Sham_level_eV": {"r²SCAN": -0.54, "HSE06": -1.25, "DD-PBE0": -2.35, "HISS": -1.84, "HSE06, relaxed": -1.28}, "formation_energy_eV": {"r²SCAN": 0.83, "HSE06": 0.58, "DD-PBE0": 0.09, "HISS": 0.38, "HSE06, relaxed": 0.56}, "of_which_the_images'_correction_in_r²SCAN_eV": 0.1, "to_add_for_a_free_energy_eV": {"for its H, against 0.05 bar of H₂": {"100 °C": 0.45}}, "relaxed_at_+1,_in_r²SCAN_at_the_lower_cutoff": {"over_the_form_given_at_+1_eV": 0.05, "film's_furthest_atom_from_its_first_place_Å": 1.95}}], "level_(+1/−1)_from_the_conduction_edge_eV": {"r²SCAN": 0.39, "HSE06": 0.14, "DD-PBE0": -0.37, "HISS": -0.17, "HSE06, relaxed": 0.12}, "that_level_with_each_form_at_−1_eV": {"searched as H⁻ on metal": {"r²SCAN": 0.43, "HSE06": 0.2, "DD-PBE0": -0.33, "HISS": -0.17, "HSE06, relaxed": 0.19}, "searched as a hydroxyl beside two trapped electrons": {"r²SCAN": 0.39, "HSE06": 0.14, "DD-PBE0": -0.37, "HISS": -0.16, "HSE06, relaxed": 0.12}}, "that_level_with_the_lower_forms_one_hop_away_eV": {"r²SCAN": 0.48, "HSE06": 0.24, "DD-PBE0": -0.26, "HISS": -0.05, "HSE06, relaxed": 0.23}, "stable_charge_at_the_conduction_edge,_before_any_hop": {"r²SCAN": "+1", "HSE06": "+1", "DD-PBE0": "−1", "HISS": "−1", "HSE06, relaxed": "+1"}, "those_methods_agree_on_it": false, "notes": ["In the second form at −1, the film doesn't go back once the defect is undone, but in r²SCAN stays 0.80 eV over where it began."], "note_on_the_runs": "A run of rough relaxations has up to four, with the time of all and the steps of the longest.", "run_times": ["rough r²SCAN relaxations of a search, in our DFT code, 56 runs (162 to 163 atoms): 59 to 2,775 s each on 4 vCPUs (AMD EPYC, Intel Xeon).", "relaxations with a learned potential, and not DFT, 2 runs (163 atoms): 5 to 6 s each on one shared H100.", "r²SCAN relaxation and single point, in our DFT code, 6 runs (162 to 163 atoms): 145 to 659 s each on 8 vCPUs (AMD EPYC, Intel Xeon).", "single points in HSE06, DD-PBE0, HISS, with the search for lower states, in our DFT code, 5 runs (162 to 163 atoms): 40 to 81 s each on one H100.", "HSE06 relaxation and single point, in our DFT code, 5 runs (162 to 163 atoms): 21 to 36 s each on one H100.", "r²SCAN force constants by finite differences, in our DFT code, 3 runs (163 atoms): 136 to 661 s each on 8 vCPUs (AMD EPYC, Intel Xeon).", "the molecule H₂ in each method, in our DFT code (2 atoms): 50 s on one H200.", "single points in r²SCAN, HSE06, DD-PBE0, HISS, with the search for lower states, in our DFT code (162 atoms): 104 s on one H100.", "single points in HSE06, with the search for lower states, in our DFT code (162 atoms): 36 s on one H100."]}